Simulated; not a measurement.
{"formula": "KAlSi3O8", "space_group": "P-1", "property": "Seebeck coefficient against doping and temperature", "of": {"carriers": "holes"}, "method": {"name": "Boltzmann equation at a constant relaxation time, on HSE06's bands with spin–orbit coupling, as our own script fitted them to its levels and r²SCAN's", "program": "The DFT code and BoltzTraP2 26.3.1", "known_error": "In our only tests with gaps over 1 eV in r²SCAN, on three oxides and TiCoSb, whose gaps reach 2.2 eV, it fell short of all 14 measured coefficients, typically by a third."}, "notes": ["BoltzTraP2 interpolated the bands from 151 k-points that symmetry leaves distinct, and misses further points near the edges by about 1 meV.", "Each mass is that of one parabolic band with as many holes and the same conductivity or Seebeck coefficient.", "While one sign of carrier conducts, the coefficient depends on how the relaxation time changes with energy, and not on its length. The second set of values has scattering in proportion to the density of states, which in doped crystals missed measurements by more, nearly always falling short, and sometimes had the wrong sign.", "The highest power factor is sought among the dopings of 10¹⁷ to 10²¹ per cm³ that give the coefficient the carriers' own sign, and leave the Fermi level within 0.5 eV of the gap.", "Doping only moves the Fermi level in the static crystal's bands, which is crude at 10²¹ per cm³. Phonon drag and polarons are left out, and whether the crystal can be so doped or so heated isn't calculated.", "The remaining notes are on the crystal's structure and ground state.", "The gap in r²SCAN is typically 20 to 30% too narrow, by our tests."], "caution": "Some of these results are doubtful; see the notes after them.", "structure": {"cell": {"a": 7.244, "b": 7.635, "c": 7.938, "alpha": 113.02, "beta": 104.31, "gamma": 103.66}, "sites": [["K", "2i", 0.135, 0.2891, 0.2728], ["Al", "2i", 0.2171, 0.823, 0.1981], ["Si", "2i", 0.2325, 0.1901, 0.8303], ["Si", "2i", 0.3398, 0.5905, 0.8313], ["Si", "2i", 0.3507, 0.8196, 0.5912], ["O", "2i", 0.0174, 0.144, 0.8558], ["O", "2i", 0.2204, 0.6742, 0.9687], ["O", "2i", 0.241, 0.9744, 0.6901], ["O", "2i", 0.2511, 0.715, 0.3547], ["O", "2i", 0.2703, 0.3421, 0.7342], ["O", "2i", 0.2848, 0.6292, 0.6407], ["O", "2i", 0.4048, 0.069, 0.314], ["O", "2i", 0.4119, 0.3016, 0.0508]], "relaxed_in": "r²SCAN", "starting_structure": "a calculated one from the Materials Project"}, "values": {"net_doping_per_cm3": [1e+18, 1e+19, 1e+20, 1e+21], "seebeck_coefficient_microvolt_per_K": {"300 K": [724, 525, 327, 127], "600 K": [766, 568, 369, 167], "900 K": [793, 594, 396, 195]}, "seebeck_coefficient_with_scattering_by_density_of_states_microvolt_per_K": {"300 K": [702, 504, 307, 117], "600 K": [754, 556, 357, 157], "900 K": [786, 588, 389, 190]}, "seebeck_coefficient_by_axis_microvolt_per_K": {"best conducting": {"300 K": [728, 530, 331, 130], "600 K": [766, 567, 368, 165], "900 K": [785, 586, 388, 185]}, "second": {"300 K": [698, 500, 302, 104], "600 K": [767, 569, 371, 178], "900 K": [840, 641, 444, 256]}, "third": {"300 K": [712, 514, 316, 122], "600 K": [771, 573, 375, 178], "900 K": [822, 624, 426, 231]}}, "conductivity_over_relaxation_time_1e18_per_ohm_m_s": {"300 K": [0.0047, 0.047, 0.47, 4.1], "600 K": [0.0032, 0.032, 0.31, 2.8], "900 K": [0.0023, 0.023, 0.23, 2.0]}, "conductivity_over_relaxation_time_by_axis_1e18_per_ohm_m_s": {"best conducting": {"300 K": [0.012, 0.12, 1.2, 11], "600 K": [0.0082, 0.082, 0.81, 7.2], "900 K": [0.0058, 0.058, 0.57, 5.1]}, "second": {"300 K": [0.0018, 0.018, 0.17, 1.3], "600 K": [0.0011, 0.011, 0.1, 0.89], "900 K": [0.00085, 0.0085, 0.084, 0.78]}, "third": {"300 K": [0.00042, 0.0042, 0.041, 0.34], "600 K": [0.00028, 0.0028, 0.027, 0.24], "900 K": [0.00021, 0.0021, 0.021, 0.2]}}, "fermi_level_below_the_valence_band_top_eV": {"300 K": [-0.17, -0.11, -0.04, 0.03], "600 K": [-0.38, -0.26, -0.14, -0.01], "900 K": [-0.61, -0.43, -0.25, -0.06]}, "conductivity_mass_in_electron_masses": {"300 K": [6.0, 6.0, 6.0, 6.8], "600 K": [8.9, 8.9, 9.0, 10], "900 K": [12, 12, 12, 14]}, "seebeck_mass_in_electron_masses": {"300 K": [6.0, 5.9, 5.9, 4.8], "600 K": [4.1, 4.1, 4.1, 3.6], "900 K": [3.4, 3.4, 3.4, 3.1]}, "highest_power_factor_over_relaxation_time_1e10_W_per_m_K2_s": {"300 K": 7.8, "600 K": 8.0, "900 K": 7.8}, "doping_at_that_power_factor_per_cm3": {"300 K": 5e+20, "600 K": 7e+20, "900 K": 1e+21}, "seebeck_coefficient_at_that_power_factor_microvolt_per_K": {"300 K": 187, "600 K": 198, "900 K": 199}, "gap_of_these_bands_eV": 6.83}, "ground_state": {"method": "r²SCAN", "program": "dft", "energy_above_hull_meV_per_atom": 0, "magnetic_order": "none"}, "notes_on_the_results": {"notes": ["The holes are so heavy that they may hop rather than move in bands, which the calculation assumes.", "The bands are r²SCAN's, corrected by a fit to HSE06's own levels at 40 k-points. Near the edges the fit misses a point that is left out of it by about 1 meV, on average.", "The bands have a gap of 6.83 eV, against a gap of 5.69 eV in r²SCAN with spin–orbit coupling.", "Within 0.3 eV of their top, the valence bands have maxima at the zone-boundary point k = (0.5, 0, −0.5) (one valley) and at the zone-boundary point k = (0.5, −0.5, 0) (one valley, 0.12 eV lower). Here k is in the reciprocal axes of the conventional cell. Valleys with a barrier of under 15 meV between them count as one.", "The values without an axis are for grains of all orientations side by side. In so low a symmetry the axes are the conductivity's principal ones, which are found anew at each doping and temperature. It can conduct under 5% as well along the third as it does at best, so the coefficient there is of little use."]}, "run_times": {"this_property": ["r²SCAN+SOC single point with band energies, 5 runs (26 atoms, 36 k-points): from 32 s (bands at 7 k-points) to 95 s (bands at 61 k-points) on 16 vCPUs (Intel Xeon), summing to 5.2 min.", "Gaussian-process model of a hybrid's correction to the bands, 3 runs: 1 to 2 s each on 4 vCPUs (AMD EPYC), summing to 5 s.", "HSE06+SOC single point with band energies, 3 runs (26 atoms, 18 k-points, light settings): from 60 s (bands at 9 k-points) to 2.1 min (bands at 12 k-points) on 32 vCPUs (Intel Xeon), summing to 4.7 min.", "BoltzTraP2, band interpolation and Boltzmann transport (26 atoms, 13 bands, 151 irreducible k-points): 5 s on 4 vCPUs (AMD EPYC).", "BoltzTraP2, band interpolation and search for valleys (26 atoms, 13 bands, 151 irreducible k-points): 3 s on 4 vCPUs (AMD EPYC).", "Together these used 3.9 vCPU-hours."]}}